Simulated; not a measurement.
{"formula": "Ba(OH)I", "space_group": "Pnma", "property": "large polarons", "method": {"name": "r²SCAN+rVV10, by Fröhlich's model and Feynman's solution of it, from the band masses, the Born charges and the vibrations at Γ, with the response to a field in r²SCAN", "program": "dft", "known_error": "In our tests on six simple semiconductors and halides, the electrons' coupling lay within 20% of the value that follows from measurements in five (listed by Devreese, arXiv:cond-mat/0004497) and was half of it in CuCl (whose measured phonon we took from memory), and holes, edges of d or f bands and compounds of Pb, Bi or Po weren't tested."}, "notes": ["Spin–orbit coupling is left out. Where an edge is made of the levels of I, other than s levels, it can change that carrier's mass severalfold, and the other values change with the mass.", "Masses are in electron masses, at the polar phonons' energy from each band edge, and α is the Fröhlich coupling. The model leaves out short-range forces, which can trap a carrier whatever its α.", "The remaining notes are on the crystal's structure and ground state.", "The gap in r²SCAN+rVV10 is typically 20 to 30% too narrow, by our tests.", "With spin–orbit coupling a gap in r²SCAN+rVV10 is usually too narrow, so it needn't be nearer the real one than the gap without."], "structure": {"cell": {"a": 7.981, "b": 4.481, "c": 11.002}, "sites": [["Ba", "4c", 0.1884, 0.25, 0.0813], ["O", "4c", 0.3676, 0.25, 0.4646], ["H", "4c", 0.285, 0.25, 0.4005], ["I", "4c", 0.4695, 0.25, 0.8195]], "relaxed_in": "r²SCAN+rVV10", "starting_structure": "a calculated one from the Materials Project"}, "values": {"electron_frohlich_coupling": 3.23, "electron_polaron_binding_meV": 83, "electron_polaron_mass_m_e": 1.3, "hole_frohlich_coupling": 5.71, "hole_polaron_binding_meV": null, "hole_polaron_mass_m_e": null, "mean_longitudinal_polar_phonon_meV": 25}, "ground_state": {"method": "r²SCAN+rVV10", "program": "dft", "energy_above_hull_meV_per_atom": 0, "magnetic_order": "none"}, "notes_on_the_results": {"notes": ["ε∞ is 3.42 and ε₀ is 8.14, and 1/ε∞ − 1/ε₀, as a mean over directions, is 0.168. The longitudinal polar modes that screen most lie between 11 and 66 meV. One mean stands for them only roughly.", "Electrons, at Γ: the conductivity mass is 0.61, and α uses ⟨√m⟩² = 0.59, over 2 bands. Summed over the polar modes, α is 3.23, and with a mean phonon of 25 meV the length √(ħ/2mω) is 16.3 Å. The polaron is bound by 82.7 meV, and its mass is 1.3. With the band's anisotropy, the coupling adds to the polaron's mass, to first order, as α = 3.59 would in a round band. The bands' mixing, which is left out, would make the polaron heavier. By direction and band, the masses run from about 0.29 to 1.2 or more, so one mass stands for them only roughly.", "Holes, at Γ: the conductivity mass is 1.7, and α uses ⟨√m⟩² = 1.8, over 2 bands. Summed over the polar modes, α is 5.71, and with a mean phonon of 25 meV the length √(ħ/2mω) is 9.2 Å. The polaron is bound by 158 meV, and its mass is 13. With the band's anisotropy, the coupling adds to the polaron's mass, to first order, as α = 7.06 would in a round band. The bands' mixing, which is left out, would make the polaron heavier. By direction and band, the masses run from about 0.46 to 17 or more, so one mass stands for them only roughly. The polaron's binding and mass count as no value, since so strongly coupled a carrier may well trap itself and hop, which a large polaron's model doesn't describe.", "Each band within 0.12 eV of an edge is calculated out to 0.4 Å⁻¹ from it, and interpolated smoothly between the calculated directions. The conductivity mass is from the carriers' mean squared speed in those bands, by Boltzmann's weights. Their kT is set to two fifths of the phonons' energy, so that a parabolic band's current would be carried at that energy.", "For the coupling and the range of masses, a band is taken as a parabola in each direction, which understates α and the polaron's mass where it flattens further out. Where it doesn't reach the phonons' energy, the parabola is fitted where it comes nearest to that, and is rough. In the coupling, a split-off band counts by its Boltzmann factor at 300 K, or is left out if it's over 0.04 eV away and flat in some direction. A polaron's mass is the conductivity mass times the factor that Feynman's whole solution gives for the ellipsoid that best fits its band."]}, "run_times": {"this_property": ["r²SCAN+rVV10 finite-difference Γ-point phonons with their ground state (16 atoms, 30 k-points): 40 s on 16 vCPUs (AMD EPYC).", "r²SCAN DFPT permittivity and Born charges with their ground state (16 atoms, 30 k-points, further k-points of its own for the field's response): 22 s on 16 vCPUs (AMD EPYC).", "r²SCAN+rVV10 single point with band energies (16 atoms, 30 k-points, bands at 56 k-points): 13 s on 16 vCPUs (AMD EPYC).", "r²SCAN+rVV10 single point with band energies (16 atoms, 30 k-points, bands at 6 k-points): 12 s on 4 vCPUs (AMD EPYC).", "r²SCAN+rVV10 single point with band energies (16 atoms, 30 k-points, bands at 169 k-points): 41 s on 4 vCPUs (Intel Xeon).", "Together these used 24 vCPU-minutes."]}}